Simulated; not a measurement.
{"formula": "BaSr3Zr4O12", "space_group": "Pm", "property": "surface energy and band edges", "of": {"face": "(1 0 1)", "terminations": ["4 O, with 4 Zr at 0.26 Å beneath it as cut", "Sr, with BaO4 at 0.13 Å beneath it as cut"]}, "method": {"name": "r²SCAN on a slab", "program": "dft"}, "notes": ["The slab's two sides differ, so its energy and stress are their means, and any pair of numbers is in the order of the terminations.", "The slab is bare and stoichiometric. A learned potential (PET-OMat) chose its cut.", "The remaining notes are on the crystal's structure and ground state.", "The gap in r²SCAN is typically 20 to 30% too narrow, by our tests."], "caution": "Some of these results are doubtful; see the notes after them.", "structure": {"cell": {"a": 5.845, "b": 8.259, "c": 5.862, "beta": 90.18}, "sites": [["Ba", "1a", 0.0002, 0, 0.0014], ["Sr", "1a", 0.4896, 0, 0.4873], ["Sr", "1b", 0.4981, 0.5, 0.5337], ["Sr", "1b", 0.9905, 0.5, 0.0411], ["Zr", "2c", 0.4952, 0.2531, 0.0117], ["Zr", "2c", 0.9963, 0.2524, 0.5154], ["O", "1a", 0.5437, 0, 0.0366], ["O", "1a", 0.9279, 0, 0.5099], ["O", "1b", 0.064, 0.5, 0.5087], ["O", "1b", 0.4231, 0.5, 0.9853], ["O", "2c", 0.2226, 0.2294, 0.2386], ["O", "2c", 0.2803, 0.2126, 0.7285], ["O", "2c", 0.7212, 0.2909, 0.2878], ["O", "2c", 0.7764, 0.2862, 0.7926]], "relaxed_in": "r²SCAN", "starting_structure": "a calculated one from the Materials Project", "slab": {"atoms": 100, "thickness_A": 20.7, "surface_cell": {"a": 8.26, "b": 8.29, "gamma": 90.0}}}, "values": {"mean_surface_energy_J_per_m2": null, "ionisation_energy_eV": null, "electron_affinity_eV": null}, "ground_state": {"method": "r²SCAN", "program": "dft", "energy_above_hull_meV_per_atom": 9, "magnetic_order": "none"}, "notes_on_the_results": {"notes": ["As cut, the slab has an electric field inside, from a polar cut or from charge that passes between its sides, and it wasn't relaxed. Another termination of this face needn't have one. Such a field tilts a slab's levels, and makes its energy depend on its thickness. So its figures are unreliable, and none is given as a value.", "The cut breaks 10.2 Sr–O (2.54 to 3.15 Å), 5.8 Ba–O (2.68 to 2.96 Å) and 5.8 Zr–O (2.10 to 2.11 Å) bonds per nm², besides 7.3 Sr–O (3.24 to 3.33 Å) contacts, for the two new faces together."], "on_the_method": {"known_error": "None applies, since it gives no value."}}, "run_times": {"this_property": ["The learned potential PET-OMat, first guess at the structure, which DFT may not use (20 atoms): 9 s on 4 vCPUs (Intel Xeon).", "The learned potential PET-OMat, screening and relaxations of candidate slabs, 5 runs (at most 128 atoms): from 1.9 min (1 face) to 11 min (13 faces) on 16 vCPUs, summing to 20 min.", "r²SCAN single point, 4 runs (16 k-points, cell with vacuum): from 26 s (40 atoms) to 44 s (60 atoms) on 16 vCPUs (AMD EPYC), summing to 2.4 min.", "r²SCAN single point, 9 runs: from 15 s (20 atoms, 54 k-points) to 8.2 min (100 atoms, 9 k-points, cell with vacuum) on 4 vCPUs, summing to 19 min.", "r²SCAN relaxation in a fixed cell (40 atoms, 9 k-points, cell with vacuum, 6 steps): 68 s on 4 vCPUs (AMD EPYC 9R45).", "r²SCAN relaxation in a fixed cell, 2 runs (9 k-points, cell with vacuum): 35 s (60 atoms, 8 steps) and 46 s (40 atoms, 10 steps) on 16 vCPUs (AMD EPYC).", "r²SCAN single point with band energies, 2 runs (60 atoms, 16 k-points, bands at 38 k-points, cell with vacuum): 95 s to 1.8 min each on 16 vCPUs.", "r²SCAN single point with band energies (20 atoms, 24 k-points, bands at 1 k-point): 11 s on 4 vCPUs (AMD EPYC).", "HSE06 single point with band energies (20 atoms, 24 k-points, bands at 2 k-points): 47 s on 16 vCPUs (Intel Xeon).", "r²SCAN single point, 7 runs (cell with vacuum): from 18 s (40 atoms, 9 k-points) to 36 s (60 atoms, 12 k-points) on 16 vCPUs, summing to 3.2 min.", "r²SCAN single point (20 atoms, 60 k-points): 20 s on 4 vCPUs (AMD EPYC).", "HSE06 single point, 2 runs (40 atoms, 9 k-points, cell with vacuum): 52 to 56 s each on 16 vCPUs.", "r²SCAN relaxation in a fixed cell (60 atoms, 9 k-points, cell with vacuum, 8 steps): 53 s on 16 vCPUs (AMD EPYC).", "r²SCAN single point with band energies (20 atoms, 24 k-points, bands at 1 k-point): 10 s on 4 vCPUs (Intel Xeon 6975P-C).", "Together these used 10 vCPU-hours.", "These runs were for 10 cuts of its faces together."]}}